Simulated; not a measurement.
{"formula": "BaSrNi3", "space_group": "P3m1", "property": "plasma frequency and Fermi velocity", "method": {"name": "r²SCAN+rVV10", "program": "The DFT code and BoltzTraP2 26.3.1", "known_error": "In our tests on 28 metals, its plasma frequencies missed the measured ones by 13% in the median and were mostly too high, most of all in the magnets Fe and FeSn, at 1.7 and 2.6 times the measured."}, "notes": ["BoltzTraP2 interpolated the bands from 202 irreducible k-points. The sums over the Fermi surface are at 300 K, without spin–orbit coupling. The plasma frequency is Drude's, unscreened. All electrons are taken to have one mean free path λ, which isn't calculated. Correlations that make electrons heavier are left out.", "These are the figures of the magnetic order that is given, and can change much with that order."], "caution": "The crystal's structure or ground state is in some doubt; see the notes after the results.", "values": {"plasma_frequency_eV": 2.85, "rms_fermi_velocity_1e5_m_per_s": 3.44, "resistivity_times_mean_free_path_1e-16_ohm_m2": 23.9, "lowest_plasma_frequency_eV": 2.18, "highest_plasma_frequency_eV": 3.13, "resistivity_times_mean_free_path_along_best_axis_1e-16_ohm_m2": 19.7, "resistivity_times_mean_free_path_along_worst_axis_1e-16_ohm_m2": 42.2, "spin_polarisation_of_current_percent": -4}, "structure": {"cell": {"a": 4.097, "c": 8.905}, "sites": [["Ba", "1a", 0, 0, 0], ["Sr", "1b", "1/3", "2/3", 0.4537], ["Ni", "1a", 0, 0, 0.6895], ["Ni", "1b", "1/3", "2/3", 0.7598], ["Ni", "1c", "2/3", "1/3", 0.7192]], "relaxed_in": "r²SCAN+rVV10", "starting_structure": "a calculated one from the Open Quantum Materials Database"}, "ground_state": {"method": "r²SCAN+rVV10", "program": "dft", "energy_above_hull_meV_per_atom": 5, "magnetic_order": "ferromagnetic", "kind_of_order_is_decided_in_this_method": false}, "notes_on_the_results": {"notes": ["The plasma frequency is 3.13 eV in the ab plane and 2.18 along c, with a root mean square of 2.85.", "The resistivity times λ is 19.7 × 10⁻¹⁶ Ω m² in the ab plane and 42.2 along c, with a harmonic mean of 23.9.", "The mean plasma frequency is 1.98 eV for the majority spin and 2.05 eV for the minority spin, which add in squares. In these sums the two spins have 0.19 and 0.49 states per eV and atom, with root-mean-square velocities of 4.53 and 2.92 × 10⁵ m/s. With one relaxation time, the current's spin polarisation is 4%, in favour of the minority spin.", "The remaining notes are on the crystal's structure and ground state.", "The magnetic order is undecided, since the lowest states are too close to rank with confidence. DFT often gives a metal weak moments that the real one lacks, so this one's may not be real."]}, "run_times": {"this_property": ["r²SCAN+rVV10 single point with band energies, 3 runs (5 atoms, 882 k-points, spin-polarised): from 26 s (bands at 69 k-points) to 44 s (bands at 320 k-points) on 16 vCPUs (AMD EPYC), summing to 1.8 min.", "BoltzTraP2, band interpolation and Boltzmann transport, 2 runs (5 atoms, 11 bands): 5 s (69 irreducible k-points) and 5 s (202 irreducible k-points) on 4 vCPUs (Intel Xeon).", "Together these used 29 vCPU-minutes."]}}